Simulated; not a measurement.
{"formula": "ScSbSe3", "space_group": "R3m", "property": "point defect", "of": {"defect": "Se vacancy", "site": ["Se", "3a", 0, 0, 0.8157]}, "method": {"name": "r²SCAN+rVV10 supercell at one k-point, searched from several starting structures in PBEsol, corrected for its size, and set against HSE06's band edges", "program": "VASP 6.6.1, with our DFT code for the band edges and the permittivity, and pydefect 0.10.1 for the correction", "known_error": "Seven anion vacancies' levels were 0.6 eV from measured ones on average; formation energies were 0.5 eV off for Schottky and Frenkel pairs, nearly all in halides, and a like calculation of neutral oxygen vacancies was 0.8 eV off."}, "notes": ["Charges from +2 to −4 were calculated, in a supercell of 50 atoms whose images lie 10.4 Å apart. There, at one mean-value k-point, away from Γ, VASP relaxed 26 defect structures with PBEsol, and then, with r²SCAN+rVV10, the best at each charge that the defect held. A relaxation stops, often at its first step in the second functional, once it is predicted to gain under 4 meV more in the first or 8 meV in the second, and that gain is counted. One that runs out of steps may have up to 50 meV left. The size correction (after Kumagai and Oba) uses a static permittivity of 12 to 53 by axis. Of three sites it is on the one that is lowest at a charge of +2, by 0.48 and 0.65 eV in PBEsol. Its other charges were started only there, and on another site its levels may differ.", "The remaining notes are on the crystal's structure and ground state.", "Without spin–orbit coupling, a narrow gap in r²SCAN+rVV10 of a compound of Sb, Te, Hg or Tl can be too wide as well as too narrow.", "With spin–orbit coupling a gap in r²SCAN+rVV10 is usually too narrow, so it needn't be nearer the real one than the gap without."], "caution": "Some of these results are doubtful; see the notes after them.", "values": {"host_band_gap_eV": 1.24, "stable_charges": [2, -2], "further_charges_may_be_stable": true, "transition_levels": [{"charges": "+2/-2", "above_valence_band_eV": 0.06, "below_conduction_band_eV": 1.18}], "formation_energy_with_fermi_level_at_valence_band_top_eV": {"+2": 1.01, "+1": 1.41, "-2": 1.24}, "formation_energy_with_fermi_level_in_mid_gap_eV": null, "growth_for_these_energies": {"favours_the_defect": "most", "chemical_potentials_from_elements_at_0_K_eV": {"Se": -0.48}, "in_equilibrium_with": ["the phases into which the crystal would decompose, in its place", "elemental Sb", "solid Sb₂Se₃ from the Materials Project"]}, "opposite_growth": {"chemical_potentials_from_elements_at_0_K_eV": {"Se": -0.01}, "in_equilibrium_with": ["the phases into which the crystal would decompose, in its place", "solid Sb₂Se₃ from the Materials Project", "solid SbSe₂ (structure by analogy)"], "adds_to_formation_energy_eV": 0.47}}, "structure": {"cell": {"a": 3.935, "c": 28.501}, "sites": [["Sc", "3a", 0, 0, 0], ["Sb", "3a", 0, 0, 0.2031], ["Se", "3a", 0, 0, 0.38], ["Se", "3a", 0, 0, 0.6077], ["Se", "3a", 0, 0, 0.8157]], "relaxed_in": "r²SCAN+rVV10", "starting_structure": "a calculated one, made by putting other elements into a structure from the Materials Project or the Crystallography Open Database and relaxing it with the learned potential PET-OMat"}, "ground_state": {"method": "r²SCAN+rVV10", "program": "our DFT code", "energy_above_hull_meV_per_atom": 41, "magnetic_order": "none"}, "notes_on_the_results": {"notes": ["Aligned by the mean electrostatic potential, HSE06's valence-band top lies 0.09 eV below r²SCAN+rVV10's, and its conduction-band bottom 0.05 eV above r²SCAN+rVV10's, whose gap is 1.10 eV with the supercell's settings. These values leave out spin–orbit coupling, which narrows the ground state's gap by 0.26 eV. Unless it is said below, a deep level stays put while those edges move, so its depth changes by that edge's shift.", "The level (+2/−2) takes more than one electron at once (negative U), and there the charge +1 lies 0.34 eV higher, 0 lies 0.07 eV higher by a hydrogen-like estimate and −1 lies 0.02 eV higher by a hydrogen-like estimate.", "At a charge of +2, its 3 nearest Sb (at first 2.75 Å away) move about 0.05 Å outwards. At a charge of −2, one Sb atom nearby moves 3.4 Å, into the empty site, and then has 3 Se at 2.70 to 3.28 Å and 2 Sb at 2.92 Å. At a charge of −3, with one unpaired electron and 53% of the atoms' spin on one Sb, one Sb atom nearby moves 3.0 Å, into the empty site, and then has 2 Sb at 2.85 Å and 3 Se at 3.29 to 3.37 Å. At a charge of −4, one Sb atom nearby moves 2.8 Å, into the empty site, and then has 2 Sb at 2.70 to 2.75 Å.", "These energies put the crystal 41 meV per atom above its competing phases of other formulas, so it is taken as level with them, which narrows the chemical potentials' range or fixes them.", "The following capture's numbers are only for information, and aren't settled, since the energy of one of its two charges isn't. At a charge of −3 the defect can capture an electron from the conduction-band bottom, which frees 0.72 eV. The atoms then move, by 3.7 amu^½ Å in mass-weighted distance, and give 0.35 eV to phonons, so the emission peaks at 0.37 eV. Of that relaxation, 0.11 eV is the correction for the cell's size, mostly for the ions' polarisation beyond it. The motion and its forces are only those within the cell. By the forces that set off that motion, the phonons' mean energy is 18 meV, and so the Huang–Rhys factor is 19. That makes the band 0.19 eV wide at half its height in the cold, and 0.32 eV at 300 K. The two states' parabolas cross 0.10 eV up, which is the classical barrier to capture without light. Any error in HSE06's gap passes into these energies.", "That near the valence-band top, and at so high a charge, (+2/−2) may not lie in the gap at all, given the error of the correction for the cell's size. At a charge of −3 or −4 the defect has more electrons than its kind usually holds. The extra electrons may be trapped on the host's atoms beside it, and no run shows whether they would be lower if trapped far away.", "A charge more negative than −2 would be unusual for this defect, and isn't counted. With the Fermi level at the conduction-band bottom, Sb on Se's site and a distant vacancy of Sb together cost 0.9 eV less, so there this vacancy may turn into such a pair. Whether a charge more negative than −2 is stable isn't known, since that turns on an energy that this method can't give.", "These numbers aren't settled, and are only for information. With the Fermi level at the valence-band top, the formation energy came out at 1.71 eV at a charge of −3 and 2.22 eV at −4. Counted from the valence-band top, the runs put the level (−2/−3) at 0.47 eV and the level (−3/−4) at 0.52 eV. In mid-gap the formation energy came out at −0.25 eV.", "With the Fermi level less than 0.62 eV below the conduction-band bottom its energy is below zero, so it would form until it had pushed the Fermi level back.", "At a charge of −2 and −3 it has in effect become Sb on Se's site beside a vacancy of Sb. No barrier to that change was calculated, so a plain vacancy may persist, with other levels. Only the nearest neighbours are listed, so longer bonds may be left out.", "The remaining notes are on the crystal's structure and ground state.", "Another structure of this formula, one from Alexandria in space group P2_1/m, lies 14 meV per atom below the crystal."]}, "run_times": {"this_property": ["Our DFT code, r²SCAN single point, 2 runs (5 atoms): 6 s (100 k-points) and 7 s (392 k-points) on 4 vCPUs (AMD EPYC).", "Our DFT code, r²SCAN single point with band energies, 4 runs (5 atoms, 100 k-points): from 7 s (bands at 60 k-points) to 9 s (bands at 19 k-points) on 4 vCPUs (AMD EPYC), summing to 31 s.", "Our DFT code, HSE06 single point with band energies (5 atoms, 121 k-points, bands at 3 k-points): 56 s on 16 vCPUs (AMD EPYC).", "Our DFT code, r²SCAN single point with band energies (5 atoms, 169 k-points, bands at 4 k-points): 7 s on 4 vCPUs (AMD EPYC).", "Our DFT code, r²SCAN DFPT Γ-point phonons, permittivity and Born charges with their ground state (5 atoms, 242 k-points, further k-points of its own for the field's response): 38 s on 16 vCPUs (AMD EPYC).", "pydefect, finite-size charge corrections, 29 runs: 2 to 3 s each on 4 vCPUs (Intel Xeon), summing to 60 s.", "Its runs, timed or not, include those on the perfect crystal, and any on an element, but not those behind its hull of competing phases."]}}